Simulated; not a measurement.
{"formula": "C9H10N4O3", "space_group": "P-1", "property": "electric field gradients and quadrupole couplings", "method": {"name": "r²SCAN+rVV10", "program": "dft", "known_error": "In our tests on 74 crystals, 83 quadrupole couplings of various elements lay typically 10% from the measured ones, and within 25% four times in five, though small ones can be far off."}, "notes": ["The gradients are for atoms at rest. Vzz is the tensor's principal value of largest size. A coupling is the size of eQVzz/h, for the isotope's tabulated quadrupole moment Q (Stone, IAEA, INDC(NDS)-0833, 2021). A site's number counts its element's sites in the structure's order.", "Our tests had no ²H, and no ¹⁴N in a molecule. Where water or a CH₃, NH₃ or NH₄ group turns, a measured coupling is an average, and can be far smaller.", "The remaining notes are on the crystal's structure and ground state.", "In a crystal of molecules, the gap in r²SCAN+rVV10 was typically 35 to 45% narrower than by G₀W₀ in our tests."], "caution": "Some of these results are doubtful; see the notes after them.", "structure": {"cell": {"a": 6.541, "b": 7.155, "c": 11.135, "alpha": 89.52, "beta": 74.79, "gamma": 69.53}, "sites": [["C", "2i", 0.0571, 0.2646, 0.0459], ["C", "2i", 0.09, 0.1962, 0.828], ["C", "2i", 0.1425, 0.7636, 0.1424], ["C", "2i", 0.1765, 0.6947, 0.9257], ["C", "2i", 0.1886, 0.2094, 0.923], ["C", "2i", 0.229, 0.1363, 0.6945], ["C", "2i", 0.2749, 0.712, 0.0198], ["C", "2i", 0.3795, 0.0277, 0.3726], ["C", "2i", 0.429, 0.8182, 0.3959], ["H", "2i", 0.0302, 0.4302, 0.368], ["H", "2i", 0.1328, 0.2776, 0.1199], ["H", "2i", 0.1163, 0.1387, 0.6364], ["H", "2i", 0.1209, 0.8099, 0.4947], ["H", "2i", 0.2198, 0.772, 0.2162], ["H", "2i", 0.2554, 0.5839, 0.7492], ["H", "2i", 0.3414, 0.5841, 0.4612], ["H", "2i", 0.3705, 0.1757, 0.9006], ["H", "2i", 0.4053, 0.8287, 0.7224], ["H", "2i", 0.4561, 0.6796, 0.9948], ["O", "2i", 0.189, 0.3441, 0.3623], ["O", "2i", 0.2411, 0.4642, 0.6347], ["O", "2i", 0.317, 0.6393, 0.8085], ["N", "2i", 0.1763, 0.1579, 0.3939], ["N", "2i", 0.2828, 0.7292, 0.4426], ["N", "2i", 0.3492, 0.2722, 0.6429], ["N", "2i", 0.4186, 0.9467, 0.6725]], "relaxed_in": "r²SCAN+rVV10", "starting_structure": "a measured one from the Crystallography Open Database"}, "values": {"sites": {"C1": {"Vzz_1e21_V_per_m2": 1.99, "asymmetry": 0.24}, "C2": {"Vzz_1e21_V_per_m2": -1.56, "asymmetry": 0.67}, "C3": {"Vzz_1e21_V_per_m2": 3.06, "asymmetry": 0.16}, "C4": {"Vzz_1e21_V_per_m2": -3.63, "asymmetry": 0.08}, "C5": {"Vzz_1e21_V_per_m2": 2.76, "asymmetry": 0.17}, "C6": {"Vzz_1e21_V_per_m2": 3.04, "asymmetry": 0.92}, "C7": {"Vzz_1e21_V_per_m2": 2.11, "asymmetry": 0.28}, "C8": {"Vzz_1e21_V_per_m2": -1.52, "asymmetry": 0.42}, "C9": {"Vzz_1e21_V_per_m2": -1.59, "asymmetry": 0.97}, "H1": {"Vzz_1e21_V_per_m2": 2.93, "asymmetry": 0.24, "isotope": "2H", "quadrupole_coupling_size_MHz": 0.202, "highest_NQR_line_MHz": 0.164}, "H2": {"Vzz_1e21_V_per_m2": 2.83, "asymmetry": 0.09, "isotope": "2H", "quadrupole_coupling_size_MHz": 0.196, "highest_NQR_line_MHz": 0.151}, "H3": {"Vzz_1e21_V_per_m2": 2.56, "asymmetry": 0.01, "isotope": "2H", "quadrupole_coupling_size_MHz": 0.177, "highest_NQR_line_MHz": 0.133}, "H4": {"Vzz_1e21_V_per_m2": 3.02, "asymmetry": 0.18, "isotope": "2H", "quadrupole_coupling_size_MHz": 0.209, "highest_NQR_line_MHz": 0.166}, "H5": {"Vzz_1e21_V_per_m2": 2.87, "asymmetry": 0.08, "isotope": "2H", "quadrupole_coupling_size_MHz": 0.199, "highest_NQR_line_MHz": 0.153}, "H6": {"Vzz_1e21_V_per_m2": 2.52, "asymmetry": 0.12, "isotope": "2H", "quadrupole_coupling_size_MHz": 0.174, "highest_NQR_line_MHz": 0.136}, "H7": {"Vzz_1e21_V_per_m2": 3.48, "asymmetry": 0.16, "isotope": "2H", "quadrupole_coupling_size_MHz": 0.24, "highest_NQR_line_MHz": 0.19}, "H8": {"Vzz_1e21_V_per_m2": 2.86, "asymmetry": 0.07, "isotope": "2H", "quadrupole_coupling_size_MHz": 0.198, "highest_NQR_line_MHz": 0.152}, "H9": {"Vzz_1e21_V_per_m2": 2.98, "asymmetry": 0.18, "isotope": "2H", "quadrupole_coupling_size_MHz": 0.206, "highest_NQR_line_MHz": 0.164}, "H10": {"Vzz_1e21_V_per_m2": 2.9, "asymmetry": 0.07, "isotope": "2H", "quadrupole_coupling_size_MHz": 0.201, "highest_NQR_line_MHz": 0.154}, "O1": {"Vzz_1e21_V_per_m2": 21.2, "asymmetry": 0.67, "isotope": "17O", "quadrupole_coupling_size_MHz": 13.1, "highest_NQR_line_MHz": 3.67}, "O2": {"Vzz_1e21_V_per_m2": 26.1, "asymmetry": 0.2, "isotope": "17O", "quadrupole_coupling_size_MHz": 16.1, "highest_NQR_line_MHz": 4.8}, "O3": {"Vzz_1e21_V_per_m2": 14.6, "asymmetry": 0.64, "isotope": "17O", "quadrupole_coupling_size_MHz": 9.01, "highest_NQR_line_MHz": 2.53}, "N1": {"Vzz_1e21_V_per_m2": 10.1, "asymmetry": 0.51, "Vzz_axis": "at 56° to its shortest bond (to C)", "isotope": "14N", "quadrupole_coupling_size_MHz": 4.98, "highest_NQR_line_MHz": 4.37}, "N2": {"Vzz_1e21_V_per_m2": -7.24, "asymmetry": 0.44, "Vzz_axis": "at 81° to the line to its nearest atom, an H", "isotope": "14N", "quadrupole_coupling_size_MHz": 3.58, "highest_NQR_line_MHz": 3.08}, "N3": {"Vzz_1e21_V_per_m2": -8.02, "asymmetry": 0.69, "Vzz_axis": "at 87° to its shortest bond (to C)", "isotope": "14N", "quadrupole_coupling_size_MHz": 3.96, "highest_NQR_line_MHz": 3.66}, "N4": {"Vzz_1e21_V_per_m2": -9.12, "asymmetry": 0.38, "Vzz_axis": "at 80° to the line to its nearest atom, an H", "isotope": "14N", "quadrupole_coupling_size_MHz": 4.51, "highest_NQR_line_MHz": 3.82}}}, "ground_state": {"method": "r²SCAN+rVV10", "program": "dft", "energy_above_hull_meV_per_atom": 316, "magnetic_order": "none"}, "notes_on_the_results": {"notes": ["By Löwdin's projections, N1's p orbital along the axis of Vzz holds 0.91 electrons, and the two across it 1.41 each on average; N3's p orbital along the axis of Vzz holds 1.47 electrons, and the two across it 1.10 each on average; N4's p orbital along the axis of Vzz holds 1.66 electrons, and the two across it 1.22 each on average. These counts move charge from anions to cations, so they compare only between sites with like neighbours, and to about 0.03 electron. In our tests such counts followed large changes of a gradient, but not always those of about 10%.", "Where the asymmetry is near 1, Vzz's sign and axis say little."]}, "run_times": {"this_property": ["r²SCAN+rVV10 single point with electric field gradients (52 atoms, 90 k-points): 21 s on 16 vCPUs (Intel Xeon).", "r²SCAN+rVV10 single point (52 atoms, 90 k-points): 16 s on 16 vCPUs (AMD EPYC).", "Together these used 9.9 vCPU-minutes."]}}